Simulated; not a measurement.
{"formula": "Rb2RaCd2O4", "space_group": "C2/m", "property": "electric field gradients and quadrupole couplings", "method": {"name": "r²SCAN", "program": "dft", "known_error": "In our tests on 74 crystals, 83 quadrupole couplings of various elements lay typically 10% from the measured ones, and within 25% four times in five, though small ones can be far off."}, "notes": ["The gradients are for atoms at rest. Vzz is the tensor's principal value of largest size. A coupling is the size of eQVzz/h, for the isotope's tabulated quadrupole moment Q (Stone, IAEA, INDC(NDS)-0833, 2021). A site's number counts its element's sites in the structure's order.", "We haven't compared a gradient at Ra with measurement, so the known error doesn't cover it.", "The values leave out spin–orbit coupling.", "The remaining notes are on the crystal's structure and ground state.", "Nearly all the compounds of Ra from which the hull is built are copies of like elements' compounds, so a missing competing phase is likelier than usual.", "The gap of an oxide of Zn, Cd, In or tetravalent Sn in r²SCAN is often half the real one."], "caution": "Some of these results are doubtful; see the notes after them.", "values": {"sites": {"Rb": {"Vzz_1e21_V_per_m2": 7.97, "asymmetry": 0.34, "Vzz_axis": "towards a neighbouring O", "isotope": "87Rb", "quadrupole_coupling_size_MHz": 25.7, "highest_NQR_line_MHz": 13.1}, "Ra": {"Vzz_1e21_V_per_m2": -33.5, "asymmetry": 0.96}, "Cd": {"Vzz_1e21_V_per_m2": -22.6, "asymmetry": 0.33}, "O1": {"Vzz_1e21_V_per_m2": 3.19, "asymmetry": 0.94, "isotope": "17O", "quadrupole_coupling_size_MHz": 1.98, "highest_NQR_line_MHz": 0.528}, "O2": {"Vzz_1e21_V_per_m2": 9.71, "asymmetry": 0.12, "isotope": "17O", "quadrupole_coupling_size_MHz": 6.01, "highest_NQR_line_MHz": 1.8}}}, "structure": {"cell": {"a": 13.142, "b": 3.951, "c": 9.651, "beta": 128.43}, "sites": [["Rb", "4i", 0.1752, 0, 0.7786], ["Ra", "2a", 0, 0, 0], ["Cd", "4i", 0.3686, 0, 0.623], ["O", "4i", 0.2214, 0, 0.3445], ["O", "4i", 0.4398, 0, 0.1409]], "relaxed_in": "r²SCAN", "starting_structure": "a guess, made by putting other elements into another crystal's structure, with its cell estimated from like compounds, by learned potentials and a fit to DFT's volumes"}, "ground_state": {"method": "r²SCAN", "program": "dft", "energy_above_hull_meV_per_atom": 12, "magnetic_order": "none"}, "notes_on_the_results": {"notes": ["Where the asymmetry is near 1, Vzz's sign and axis say little."]}, "run_times": {"this_property": ["r²SCAN single point with electric field gradients (9 atoms, 200 k-points): 32 s on 4 vCPUs (Intel Xeon)."]}}